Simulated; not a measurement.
{"formula": "CsPbPdF6", "space_group": "Imma", "property": "effective masses", "method": {"name": "r²SCAN without spin–orbit coupling or phonons, as the bare bands' conductivity masses, averaged over each edge's carriers at 300 K", "program": "The DFT code and BoltzTraP2 26.3.1", "known_error": "We have no test on magnets, whose masses depend strongly on the functional."}, "notes": ["A carrier's mass is the harmonic mean over directions.", "The distance to the next band is the least at one k-point, among the states within 0.1 eV of the edge.", "Spin–orbit coupling on its heavy atoms can change the masses markedly.", "The moments are held in their order, which a real crystal may have lost at 300 K. Another order, even of nearly the same energy, can halve or double a heavy mass.", "The remaining notes are on the crystal's structure and ground state.", "r²SCAN can choose the wrong magnetic order, or give one to a crystal that really has none."], "caution": "Some of these results are doubtful; see the notes after them.", "structure": {"cell": {"a": 8.007, "b": 8.13, "c": 10.367}, "sites": [["Cs", "4e", 0, 0.25, 0.6574], ["Pb", "4c", 0.25, 0.25, 0.25], ["Pd", "4a", 0, 0, 0], ["F", "4e", 0, 0.25, 0.0668], ["F", "4e", 0, 0.25, 0.3747], ["F", "16j", 0.1732, 0.0258, 0.8678]], "relaxed_in": "r²SCAN", "starting_structure": "a calculated one from the Alexandria database"}, "values": {"electron_mass_mₑ": 2.3, "electron_masses_by_direction_mₑ": {"along c": 1.3, "along a": 2.0, "along b": 26}, "electron_density_of_states_mass_mₑ": 2.8, "effective_density_of_conduction_states_at_300_K_per_cm3": 1.1e+20, "distance_to_the_next_conduction_band_of_its_spin_eV": 0.09, "hole_mass_mₑ": 1.6, "hole_masses_by_direction_mₑ": {"along b": 0.62, "along c": 6.5, "along a": 12}, "hole_density_of_states_mass_mₑ": 3.0, "effective_density_of_valence_states_at_300_K_per_cm3": 1.3e+20, "distance_to_the_next_valence_band_of_its_spin_eV": 0.0}, "ground_state": {"method": "r²SCAN", "program": "dft", "energy_above_hull_meV_per_atom": 30, "magnetic_order": "antiferromagnetic"}, "notes_on_the_results": {"notes": ["The gap of these bands, 1.23 eV, is well under HSE06's, 2.93, so their edges may be other states than the real ones, or have other shapes.", "The magnetic cell is twice as large as the crystal's primitive cell. That folds the bands, so the next band can be the same one, brought from another wavevector.", "The remaining notes are on the crystal's structure and ground state.", "Without a U, the gap in r²SCAN of a compound with moments on an open d shell can be several times too narrow."]}, "run_times": {"this_property": ["r²SCAN single point with band energies, 7 runs (36 atoms, 72 k-points, spin-polarised): from 37 s (bands at 24 k-points) to 2.8 min (bands at 160 k-points) on 16 vCPUs, summing to 15 min.", "BoltzTraP2, band interpolation and Boltzmann transport (36 atoms, 14 bands, 370 irreducible k-points): 3 s on 4 vCPUs (AMD EPYC).", "Together these used 4.0 vCPU-hours."]}}